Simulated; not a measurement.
{"formula": "Ba2PdCuSn4", "space_group": "Amm2", "property": "optical response and colour of a metal", "method": {"name": "r²SCAN", "program": "dft", "known_error": "In our tests on 21 metals, its reflectance near 633 nm missed the measured one by 4 percentage points in the median, but by 19 to 28 in copper, TiN and AuAl₂, and in an earlier test by 38 in VN."}, "notes": ["The spectrum is that of independent particles, without local fields or spin–orbit coupling. The free electrons' damping isn't calculated, but taken as 0.1 eV. The transitions between bands are smeared by 0.1 eV, and their lifetimes, which would smooth peaks and dips, are left out.", "A reflectance is a flat surface's at normal incidence, and the colour is that of its mirror reflection in daylight. They and ε are means over polarisations. The film is free-standing and has that mean ε, and the sunlight is AM1.5G. The sphere is far smaller than the wavelength, and a value for a range is a mean over photon energy. The dip is the lowest clear local minimum from 390 to 750 nm, and its place is only rough.", "The lowest plasmon is taken as the first energy at which ε₁ rises through zero with an ε₂ under 2, or under 5 if that zero is sharp. The strongest peak of energy loss can lie far higher. Over 8 eV ε₁ often grazes zero, so the plasmon can be many eV wide, and another zero could have counted. Its energy hasn't been tested against measurement."], "structure": {"cell": {"a": 4.675, "b": 4.843, "c": 19.598}, "sites": [["Ba", "2a", 0, 0, 0], ["Ba", "2b", 0.5, 0, 0.2191], ["Pd", "2a", 0, 0, 0.7916], ["Cu", "2b", 0.5, 0, 0.4319], ["Sn", "2a", 0, 0, 0.3623], ["Sn", "2a", 0, 0, 0.653], ["Sn", "2b", 0.5, 0, 0.567], ["Sn", "2b", 0.5, 0, 0.8618]], "relaxed_in": "r²SCAN", "starting_structure": "a calculated one from the Open Quantum Materials Database"}, "values": {"unscreened_plasma_energy_of_free_electrons_eV": 3.91, "least_unscreened_plasma_energy_over_polarisations_eV": 2.99, "polarisation_of_plasmon_and_onset": "along a", "lowest_plasmon_eV": 11.38, "interband_onset_eV": null, "reflectance_percent": {"450 nm": 41, "550 nm": 46, "633 nm": 47, "650 nm": 48}, "permittivity_at_633_nm": {"ε1": 0.16, "ε2": 13}, "dip_in_reflectance": {"wavelength_nm": 440, "reflectance_percent": 41}, "interband_ε2": {"0.5 eV": 57, "0.75 eV": 30, "1 eV": 21, "1.25 eV": 16, "1.5 eV": 14, "2 eV": 13, "3 eV": 11, "5 eV": 6.0}, "colour_CIELAB": {"L*": 73, "a*": 0, "b*": 4, "C*": 4}, "sunlight_absorbed_by_an_opaque_piece_percent": 47, "daylight_through_a_10_nm_film_percent": 35, "width_of_hyperbolic_range_eV": 0.0, "absorption_of_a_small_sphere_in_water_um2_per_um3": {"400 to 700 nm": 20, "700 to 1350 nm": 8.3}, "mean_interband_ε2_from_800_to_2500_nm": 24}, "ground_state": {"method": "r²SCAN", "program": "dft", "energy_above_hull_meV_per_atom": 10, "magnetic_order": "none"}, "notes_on_the_results": {"notes": ["The free electrons' plasma energy is 3.91 eV (4.5 along a, 4.0 along b and 3.0 along c). The plasmon is given for light polarised along a, where the crystal conducts best. With the transitions between bands, the lowest plasmon lies at 11.38 eV, where that polarisation's ε₁ rises through zero and ε₂, with the free electrons' part, is 0.58.", "For light polarised along a, the ε₂ of the transitions between bands is already over 1 at 0.3 eV, the lowest energy that is looked at, so no onset is given. A clear window, in which it stays under 1 just above the plasmon, is looked for only where the plasmon lies under 5 eV.", "At 633 nm, by axis, ε is −2.0 + 14i along a, −2.3 + 11i along b and 4.8 + 14i along c. Depending on the polarisation, it reflects 51% along a, 48% along b and 43% along c, a contrast of 8 points.", "The absorption of a small sphere of it in water has no strong, clear peak between 0.5 and 5 eV, but rises to 79 μm² per μm³ by 5 eV. The sphere's plasmon needs ε₁ near −3.5 and a small ε₂.", "From 1.40 eV to 4.14 eV, ε₁ is negative for one polarisation and positive for another, and that is the widest of several such stretches. But to count as hyperbolic it has to be larger in size than ε₂ in both, and no such range is 0.05 eV wide. Within that stretch it comes nearest at 1.49 eV, where ε is −2.0 + 18i along a, −5.2 + 14i along b and 3.8 + 10i along c."]}, "run_times": {"this_property": ["r²SCAN single point with independent-particle optics (8 atoms, 270 k-points, 135-point k-mesh for the optics, 134 bands, k·p interpolation between the k-points): 1.9 min on 4 vCPUs (AMD EPYC)."]}}